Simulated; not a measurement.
{"formula": "Sc3Hf2Si4", "space_group": "P4_12_12", "property": "surface energy and work function", "of": {"face": "(1 1 0)", "termination": "half a plane of Sc, with 2 Si at 0.30 Å beneath it as cut"}, "method": {"name": "r²SCAN on a slab", "program": "dft", "known_error": "In our r²SCAN tests, work functions were 0.2 eV too low on average and up to 0.7 (37 faces of 16 crystals), and five elements' mean surface energies within 21% of measurement; compounds' are untested."}, "notes": ["The surface stress is rough: in our test on one face of a metal, it went from 0.8 to 1.9 N/m with the mesh and the thickness.", "The cut leaves half of one plane on each side, and a face that ends in a whole plane can have very different values.", "The cut breaks 18.3 Sc–Hf (3.07 to 3.72 Å), 16.8 Sc–Si (2.72 to 3.06 Å), 6.1 Hf–Si (2.63 to 2.69 Å), 4.6 Sc–Sc (3.31 to 3.60 Å) and 3.1 Hf–Hf (3.49 to 3.59 Å) bonds per nm², for the two new faces together.", "The slab is bare and stoichiometric. A learned potential (PET-OMat) chose its cut and starting positions, from which r²SCAN relaxed it. A reconstruction may have been missed, and no other thickness was tried.", "The values leave out spin–orbit coupling."], "values": {"surface_energy_J_per_m2": 1.71, "work_function_eV": 3.34, "tensile_surface_stress_averaged_over_directions_N_per_m": 1.5, "outer_atoms_move_out_from_slab_middle_A": {"Sc": -0.08}}, "structure": {"cell": {"a": 7.162, "c": 12.948}, "sites": [["Sc", "4a", 0.1776, 0.1776, 0], ["Sc", "8b", 0.0052, 0.6506, 0.7151], ["Hf", "8b", -0.0012, 0.8578, 0.1232], ["Si", "8b", 0.0529, 0.2988, 0.8129], ["Si", "8b", 0.1476, 0.7926, 0.927]], "relaxed_in": "r²SCAN", "starting_structure": "a calculated one from the Materials Project", "slab": {"atoms": 108, "thickness_A": 15.2, "surface_cell": {"a": 10.13, "b": 12.95, "gamma": 90.0}}}, "ground_state": {"method": "r²SCAN", "program": "dft", "energy_above_hull_meV_per_atom": 26, "magnetic_order": "none"}, "notes_on_the_results": {"notes": ["Another cut of this face gives 1.59 J/m²."]}, "run_times": {"this_property": ["The learned potential PET-OMat, first guess at the structure, which DFT may not use (36 atoms): 15 s on 4 vCPUs (Intel Xeon).", "The learned potential PET-OMat, screening and relaxations of candidate slabs, 4 runs: from 51 s (at most 112 atoms, 1 face) to 3.0 min (at most 112 atoms, 9 faces) on 16 vCPUs (AMD EPYC), summing to 7.4 min.", "r²SCAN relaxation in a fixed cell, 6 runs (cell with vacuum): from 90 s (36 atoms, 36 k-points, 5 steps) to 3.7 min (108 atoms, 12 k-points, 6 steps) on 16 vCPUs (AMD EPYC), summing to 14 min.", "r²SCAN single point, 10 runs: from 60 s (36 atoms, 384 k-points) to 3.6 min (108 atoms, 30 k-points, cell with vacuum) on 16 vCPUs (AMD EPYC), summing to 23 min.", "Together these used 12 vCPU-hours.", "These runs were for 6 cuts of its faces together."]}}